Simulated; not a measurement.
{"formula": "Mg6Ag2Al", "space_group": "Immm", "property": "optical response and colour of a metal", "method": {"name": "r²SCAN", "program": "dft", "known_error": "In our tests on 21 metals, its reflectance near 633 nm missed the measured one by 4 percentage points in the median, but by 19 to 28 in copper, TiN and AuAl₂, and in an earlier test by 38 in VN."}, "notes": ["The spectrum is that of independent particles, without local fields or spin–orbit coupling. The free electrons' damping isn't calculated, but taken as 0.1 eV. The transitions between bands are smeared by 0.1 eV, and their lifetimes, which would smooth peaks and dips, are left out.", "A reflectance is a flat surface's at normal incidence, and the colour is that of its mirror reflection in daylight. They and ε are means over polarisations. The film is free-standing and has that mean ε, and the sunlight is AM1.5G. The sphere is far smaller than the wavelength, and a value for a range is a mean over photon energy.", "r²SCAN puts the filled d bands of Ag too high, so any transitions from them begin too low, in a true metal by some tenths of an eV.", "The lowest plasmon is taken as the first energy at which ε₁ rises through zero with an ε₂ under 2, or under 5 if that zero is sharp. The strongest peak of energy loss can lie far higher. Over 8 eV ε₁ often grazes zero, so the plasmon can be many eV wide, and another zero could have counted. Its energy hasn't been tested against measurement."], "structure": {"cell": {"a": 8.361, "b": 8.984, "c": 9.912}, "sites": [["Mg", "8l", 0, 0.2083, 0.1632], ["Mg", "8m", 0.3095, 0, 0.2509], ["Mg", "8n", 0.3119, 0.2898, 0], ["Ag", "4e", 0.1754, 0, 0], ["Ag", "4i", 0, 0, 0.3602], ["Al", "2b", 0, 0.5, 0.5], ["Al", "2d", 0.5, 0, 0.5]], "relaxed_in": "r²SCAN", "starting_structure": "a calculated one from the Alexandria database"}, "values": {"unscreened_plasma_energy_of_free_electrons_eV": 4.91, "least_unscreened_plasma_energy_over_polarisations_eV": 4.66, "polarisation_of_plasmon_and_onset": "none, as they are those of the mean ε", "lowest_plasmon_eV": 10.46, "interband_onset_eV": null, "reflectance_percent": {"450 nm": 84, "550 nm": 84, "633 nm": 84, "650 nm": 84}, "permittivity_at_633_nm": {"ε1": -29, "ε2": 17}, "interband_ε2": {"0.5 eV": 156, "0.75 eV": 96, "1 eV": 72, "1.25 eV": 51, "1.5 eV": 33, "2 eV": 16, "3 eV": 4.7, "5 eV": 1.1}, "plasmonic_quality_−ε1/ε2_at_633_nm": 1.7, "colour_CIELAB": {"L*": 94, "a*": -1, "b*": 0, "C*": 1}, "sunlight_absorbed_by_an_opaque_piece_percent": 17, "daylight_through_a_10_nm_film_percent": 21, "width_of_hyperbolic_range_eV": 0.0, "absorption_of_a_small_sphere_in_water_um2_per_um3": {"400 to 700 nm": 8.0, "700 to 1350 nm": 1.9}, "mean_interband_ε2_from_800_to_2500_nm": 76}, "ground_state": {"method": "r²SCAN", "program": "dft", "energy_above_hull_meV_per_atom": 53, "magnetic_order": "none"}, "notes_on_the_results": {"notes": ["The free electrons' plasma energy is 4.91 eV (4.7 along a, 5.0 along b and 5.1 along c). With the transitions between bands, the lowest plasmon lies at 10.46 eV, where the mean ε₁ rises through zero and ε₂, with the free electrons' part, is 0.47.", "The mean ε₂ of the transitions between bands is already over 1 at 0.3 eV, the lowest energy that is looked at, so no onset is given. A clear window, in which it stays under 1 just above the plasmon, is looked for only where the plasmon lies under 5 eV.", "At 633 nm, depending on the polarisation, it reflects 84% along a, 82% along b and 86% along c, a contrast of 5 points by the unrounded values.", "The absorption of a small sphere of it in water has no strong, clear peak between 0.5 and 5 eV, but rises to 471 μm² per μm³ by 5 eV. The sphere's plasmon needs ε₁ near −3.5 and a small ε₂."]}, "run_times": {"this_property": ["r²SCAN single point with independent-particle optics (18 atoms, 192 k-points, 48-point k-mesh for the optics, 209 bands, k·p interpolation between the k-points): 55 s on 16 vCPUs (AMD EPYC)."]}}